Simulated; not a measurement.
{"material": "amorphous Ge₄₅Sb₁₇Se₂₈Te₁₀", "nominal_atomic_percent": {"Ge": 45.0, "Sb": 17.0, "Se": 28.0, "Te": 10.0}, "how_its_cells_were_made": "A learned potential (a NEP) cooled 6 melts of about 100 atoms (starting temperature 1200 K) at 0.7 K/ps, under 0.3 GPa, and another, PET-MAD, annealed them. VASP, in r²SCAN+rVV10 without spin, then relaxed each glass's atoms and volume at 0 K. The melts were cooled under a load, which was chosen to bring six trial glasses near their measured densities. So fast a quench leaves more disorder than a real glass has, and the composition may really crystallise or unmix.", "cell": "Number 1 of 6. One cell's values scatter about the glass's.", "atoms_in_the_cell": {"Ge": 44, "Sb": 16, "Se": 27, "Te": 10}, "structure": {"method": "A learned potential's quench, last relaxed in r²SCAN+rVV10 by our DFT code.", "cubic_cell_side_angstrom": 13.855, "positions_angstrom": {"Ge": [[1.72, 9.29, 0.8], [13.63, 12.23, 3.19], [1.8, 7.43, 5.19], [9.03, 3.0, 11.08], [11.04, 9.75, 10.96], [12.16, 3.2, 9.23], [2.36, 6.33, 8.56], [13.08, 4.63, 11.12], [6.96, 0.97, 5.3], [2.1, 1.45, 12.87], [5.15, 5.06, 4.37], [3.76, 9.73, 10.3], [9.17, 12.25, 1.7], [5.84, 2.7, 1.09], [10.54, 9.93, 5.99], [2.76, 2.43, 8.42], [5.83, 2.69, 3.65], [4.6, 0.89, 13.61], [2.43, 6.69, 12.41], [10.81, 3.94, 2.52], [9.69, 4.59, 13.03], [5.84, 5.14, 0.34], [3.45, 5.94, 0.62], [6.13, 6.73, 8.0], [1.58, 5.3, 10.64], [12.75, 12.35, 8.44], [10.25, 1.81, 1.35], [3.07, 4.48, 7.15], [5.47, 4.65, 6.83], [4.83, 12.57, 8.3], [0.11, 4.15, 1.21], [0.57, 1.61, 7.7], [4.8, 1.13, 8.72], [11.14, 6.43, 2.0], [13.61, 8.52, 4.2], [13.36, 9.6, 8.11], [10.55, 8.71, 0.99], [2.82, 13.13, 5.93], [6.39, 10.35, 3.36], [11.95, 8.15, 12.73], [7.53, 5.83, 12.39], [4.07, 8.12, 8.36], [0.7, 12.18, 12.89], [0.61, 8.29, 12.67]], "Sb": [[11.28, 0.3, 13.16], [5.62, 7.9, 4.47], [5.87, 1.12, 11.21], [3.29, 13.48, 2.19], [9.64, 1.4, 5.47], [8.08, 8.2, 13.8], [5.92, 10.0, 0.68], [8.78, 0.29, 11.5], [2.34, 4.79, 4.59], [6.75, 2.47, 7.57], [8.61, 12.94, 8.49], [3.57, 9.27, 5.99], [7.74, 10.32, 9.32], [6.72, 12.81, 0.28], [6.09, 13.04, 3.14], [6.65, 12.15, 6.38]], "Se": [[2.86, 11.24, 0.11], [11.18, 11.77, 0.41], [8.12, 2.31, 0.28], [10.35, 0.21, 3.18], [13.02, 10.43, 5.59], [8.79, 10.25, 11.72], [13.15, 3.54, 7.07], [6.64, 3.58, 10.78], [11.67, 12.01, 10.62], [13.11, 3.1, 13.0], [2.05, 13.48, 11.31], [2.71, 3.22, 10.72], [2.46, 3.85, 1.33], [9.87, 3.37, 8.8], [13.05, 0.95, 9.6], [13.51, 6.44, 1.31], [2.2, 11.66, 3.91], [7.47, 7.86, 6.31], [5.78, 11.81, 10.45], [3.17, 7.86, 2.14], [13.55, 9.84, 2.1], [11.27, 6.2, 11.39], [0.48, 0.16, 5.87], [13.03, 3.26, 3.22], [4.38, 7.87, 11.86], [2.58, 11.8, 8.17], [10.65, 12.41, 6.89]], "Te": [[7.95, 6.75, 9.88], [7.45, 6.3, 2.04], [1.08, 9.91, 10.71], [9.16, 4.01, 4.55], [0.15, 7.04, 7.35], [9.08, 10.15, 3.37], [10.8, 8.58, 8.61], [0.46, 0.25, 1.2], [11.5, 7.03, 4.59], [3.35, 1.78, 4.18]]}}, "density": {"method": "The volume that VASP's r²SCAN+rVV10 gave after the learned potential's quench.", "known_error": "It was about 4% under the measured density in 32 chalcogenide glasses and films.", "g_per_cm3": 5.34}, "thermal_conductivity": {"method": "Calculated by the harmonic theory of Allen and Feldman, in r²SCAN+rVV10 without spin, by our plane-wave PAW DFT code. That relaxed the cell's atoms again at its volume, to 0.003 eV/Å, and found its force constants by perturbation theory, at 300 eV and Γ. They were interpolated to 4×4×4 wavevectors. The long-ranged forces of the Born charges are left out in this cell, where the filled and empty levels at that k-point, which may be a defect's, lie within 0.5 eV, and the levels there are smeared by 0.05 eV. A mode's diffusivity sums its couplings to the others by the heat flux, and we gave that sum's delta function a Gaussian's standard deviation of 0.39 meV, which is four spacings of the lower half of the modes. The modes have Bose–Einstein statistics, and the structure is frozen at every temperature. Anharmonicity, the long free paths of sound waves, any electrons' heat and a film's interfaces are left out.", "known_error": "It usually reads low, and it failed its check on changes. For about 35 chalcogenide glasses and films at room temperature, it gave a median of about 0.75 of the measured value, and 0.6 to 1.15 for eight in ten. Most bulk selenides read about 0.7, as did Ge₂Sb₂Te₅, the best-measured film, while one laboratory's films and two Te-rich glasses mostly read high. It followed the changes among bulk Ge–Ga–Se glasses, but among like tellurides it did worse than assuming none. Other temperatures are unchecked, and many such glasses soften or crystallise below 600 K.", "at_300_k_w_per_m_k": 0.2, "along_x_y_and_z_at_300_k_w_per_m_k": [0.178, 0.222, 0.2], "by_temperature_w_per_m_k": {"100 K": 0.181, "150 K": 0.192, "200 K": 0.197, "250 K": 0.199, "300 K": 0.2, "400 K": 0.201, "500 K": 0.202, "600 K": 0.202}}, "run_times": ["r²SCAN+rVV10 relaxation, perturbation theory and Allen–Feldman sums in our DFT code (97 atoms): 821 s on 16 vCPUs (AMD EPYC)."]}